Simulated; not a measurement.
{"formula": "LaPdZn4", "space_group": "Pmma", "property": "relaxed structure and formation energy", "method": {"name": "r²SCAN", "program": "dft", "known_error": "On alloys and other crystals with few anions or none in our tests, it missed measured formation enthalpies by 0.05 eV per atom and volumes by 1.5% on average. Its competing phases and elements may have used any of our builds. Put on one zero, their energies agreed within 0.13 meV per atom in nine of ten, but about one magnetic run in fifty ended in another state."}, "notes": ["A learned potential took the relaxation's first steps, and DFT finished it. No distortion of lower symmetry was looked for, except any that an order of spins or orbitals brings, so the crystal may be unstable against one.", "The hull is built from a list of measured and predicted phases of these elements, in the same method. Most of those were relaxed by a learned potential and then loosely by DFT, which in a few left the potential's cell as it was.", "In our tests the cohesive energies of 22 transition metals missed by 0.4 eV per atom on average, and a compound carries its elements' errors in proportion.", "The states at the Fermi level are averaged over about 0.1 eV.", "A label such as Zn1 counts that element's sites, in the structure's order.", "The formation energy is relative to double hcp La, fcc Pd (ferromagnetic in r²SCAN, unlike the real metal; the moments lower that metal by about 10 meV per Pd atom) and hcp Zn.", "Our list of phases has no other structure of this formula, so none was compared."], "structure": {"cell": {"a": 7.873, "b": 4.097, "c": 6.979}, "sites": [["La", "2e", 0.25, 0, 0.3896], ["Pd", "2e", 0.25, 0, 0.792], ["Zn", "2a", 0, 0, 0], ["Zn", "2f", 0.25, 0.5, 0.0465], ["Zn", "4j", 0.0459, 0.5, 0.7266]], "relaxed_in": "r²SCAN", "before_relaxation": {"source": "a calculated one from the Alexandria database", "space_group": "Pmma", "cell": {"a": 7.977, "b": 4.108, "c": 7.048}, "sites": [["La", "2e", 0.25, 0, 0.387], ["Pd", "2e", 0.25, 0, 0.7905], ["Zn", "2a", 0, 0, 0], ["Zn", "2f", 0.25, 0.5, 0.0455], ["Zn", "4j", 0.0475, 0.5, 0.7108]]}}, "values": {"formation_energy_eV_per_atom": -0.413, "energy_above_hull_meV_per_atom": 84, "cohesive_energy_eV_per_atom": 2.73, "band_gap_eV": 0.0, "states_at_fermi_level_per_eV_per_atom": 0.53, "unenhanced_sommerfeld_coefficient_mJ_per_K2_per_mol_of_atoms": 1.25, "density_g_per_cm3": 7.48, "volume_Å3_per_atom": 18.76, "magnetic_order": "none", "dimensions_of_bonding": 3, "is_polar": false, "nearest_neighbours_Å": {"Pd–Zn": 2.45, "La–Pd": 2.81}, "neighbours": {"La": "1 Pd at 2.81 Å and 12 Zn at 3.15 to 3.51 Å", "Pd": "8 Zn (2 at 2.45, 4 at 2.64 and 2 at 2.71 Å) and 1 La at 2.81 Å", "Zn1": "2 Pd at 2.45 Å (180° apart), 8 Zn (4 at 2.82 and 4 at 2.86 Å) and 2 La at 3.36 Å [cuboctahedron]", "Zn2": "2 Pd at 2.71 Å, 8 Zn (2 at 2.75, 2 at 2.82 and 4 at 2.86 Å) and 2 La at 3.15 Å [distorted cuboctahedron]", "Zn3": "2 Pd at 2.64 Å, 6 Zn (4 at 2.75 to 2.82 and 2 at 3.21 to 3.24 Å) and 4 La (2 at 3.21 and 2 at 3.51 Å)"}, "lowest_mixture_of_other_formulas": [{"formula": "LaPd2Zn4", "space_group": "P4_2/mnm", "share_of_atoms": 0.583, "formation_energy_eV_per_atom": -0.586, "structure_is_from": "Alexandria"}, {"formula": "LaZn4", "space_group": "Cmcm", "share_of_atoms": 0.417, "formation_energy_eV_per_atom": -0.372, "structure_is_from": "the Materials Project"}], "energy_above_that_mixture_meV_per_atom": 84}, "notes_on_the_results": {"notes": ["No lower state came from starting with parallel spins."]}, "run_times": {"relaxation_and_ground_state": ["The learned potential PET-MAD, first guess at the structure, which DFT may not use (12 atoms): 12 s on 4 vCPUs (AMD EPYC).", "r²SCAN single point, 4 runs (12 atoms): from 12 s (144 k-points, light settings) to 34 s (54 k-points, spin-polarised) on 4 vCPUs (Intel Xeon), summing to 95 s.", "r²SCAN single point (12 atoms, 400 k-points): 13 s on 16 vCPUs (Intel Xeon).", "r²SCAN relaxation, 2 runs (12 atoms, 7 steps): 19 s (168 k-points) and 34 s (400 k-points) on 16 vCPUs (Intel Xeon).", "r²SCAN single point with band energies (12 atoms, 224 k-points, bands at 184 k-points): 17 s on 16 vCPUs (Intel Xeon).", "Together these used 29 vCPU-minutes."]}}